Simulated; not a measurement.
{"formula": "Cs2RbVBr6", "space_group": "Fm-3m", "property": "relaxed structure and formation energy", "method": {"name": "r²SCAN+U+rVV10 (U = 1 eV on V)", "program": "dft", "known_error": "On oxides and halides with a U in our tests, it missed measured formation enthalpies by 0.03 eV per atom and volumes by 2% on average. Its competing phases and elements may have used any of our builds. Put on one zero, their energies agreed within 0.13 meV per atom in nine of ten, but about one magnetic run in fifty ended in another state."}, "notes": ["A learned potential took the relaxation's first steps, and DFT finished it. No distortion of lower symmetry was looked for, except any that an order of spins or orbitals brings, so the crystal may be unstable against one.", "The hull is built from a list of measured and predicted phases of these elements, in the same method. Most of those were relaxed by a learned potential and then loosely by DFT, which in a few left the potential's cell as it was.", "The energies of the metals with a U, and of O₂, F₂ and Cl₂, each have a shift that is fitted to measured formation enthalpies.", "The formation energy is relative to bcc Cs, bcc Rb, V's fitted energy and solid Br₂.", "Our list of phases has no other structure of this formula, so none was compared.", "In our tests on five chlorides and bromides, the gap in r²SCAN with a U was up to 1.5 eV too narrow.", "r²SCAN+U+rVV10 can choose the wrong magnetic order, or give one to a crystal that really has none."], "caution": "Some of these results are doubtful; see the notes after them.", "structure": {"cell": {"a": 11.399}, "sites": [["Cs", "8c", 0.25, 0.25, 0.25], ["Rb", "4a", 0, 0, 0], ["V", "4b", 0.5, 0.5, 0.5], ["Br", "24e", 0.2772, 0, 0]], "relaxed_in": "r²SCAN+U+rVV10 (U = 1 eV on V)", "before_relaxation": {"source": "a calculated one from the Alexandria database", "space_group": "Fm-3m", "cell": {"a": 11.666}, "sites": [["Cs", "8c", 0.25, 0.25, 0.25], ["Rb", "4a", 0, 0, 0], ["V", "4b", 0.5, 0.5, 0.5], ["Br", "24e", 0.2807, 0, 0]]}}, "values": {"formation_energy_eV_per_atom": -1.652, "energy_above_hull_meV_per_atom": 39, "band_gap_eV": 1.52, "gap_is_direct": false, "least_direct_gap_eV": 1.61, "density_g_per_cm3": 3.95, "volume_Å3_per_atom": 37.03, "magnetic_order": "ferromagnetic", "kind_of_order_is_decided_in_this_method": false, "net_moment_μB_per_formula_unit": 2.0, "dimensions_of_bonding": 3, "is_polar": false, "nearest_neighbours_Å": {"V–Br": 2.54, "Rb–Br": 3.16, "Cs–Br": 4.04}, "neighbours": {"Cs": "12 Br at 4.04 Å [CsBr₁₂ cuboctahedron]", "Rb": "6 Br at 3.16 Å [RbBr₆ octahedron]", "V": "6 Br at 2.54 Å [VBr₆ octahedron]", "Br": "1 V at 2.54 Å, 1 Rb at 3.16 Å and 4 Cs at 4.04 Å"}, "lowest_mixture_of_other_formulas": [{"formula": "Cs3V2Br9", "space_group": "P6_3/mmc", "share_of_atoms": 0.7, "formation_energy_eV_per_atom": -1.555, "structure_is_by_analogy": true}, {"formula": "RbBr", "space_group": "Pm-3m", "share_of_atoms": 0.2, "formation_energy_eV_per_atom": -1.985, "structure_is_from": "the Materials Project"}, {"formula": "CsBr", "space_group": "Pm-3m", "share_of_atoms": 0.1, "formation_energy_eV_per_atom": -2.06, "structure_is_from": "the Materials Project"}], "energy_above_that_mixture_meV_per_atom": 39}, "notes_on_the_results": {"notes": ["Another state ties with parallel spins, which are shown by convention.", "The RbBr in the mixture lies 3 meV per atom below its usual form, which is in space group Fm-3m (COD 9009737).", "The magnetic order is undecided, since the lowest states are too close to rank with confidence. The spins lie 8.1 Å or more apart and hardly couple, so they would be paramagnetic at all but the lowest temperatures.", "The gap depends on the order: in r²SCAN+U+rVV10 and on the same k-points, another state, with opposed spins and no net moment, has a gap that is 0.09 eV wider.", "Occupations of the d shells' natural orbitals, out of 1 for each spin, with U = 1 eV on V: V, majority 0.99 × 2, 0.31 × 2, 0.13 and minority 0.24 × 2, 0.08, 0.06 × 2.", "The electrons with a U may settle in several states, and this is the lowest that a search found in this cell. The orbitals with a U have less symmetry than the starting structure, and the atoms were free to follow.", "The band gap is indirect, from X to Γ. Both edges of the gap belong to the majority spin. The least direct gap within one spin lies at X."]}, "run_times": {"relaxation_and_ground_state": ["The learned potential PET-OMat, first guess at the structure, which DFT may not use (10 atoms): 5 s on 4 vCPUs (AMD EPYC).", "r²SCAN+U+rVV10 single point, 3 runs (10 atoms): from 18 s to 44 s (both of those: 16 k-points, light settings) on 4 vCPUs (Intel Xeon), summing to 1.7 min.", "r²SCAN+U+rVV10 search for the lowest filling of the orbitals, 2 runs (10 atoms, 2×2×2 k-mesh, spin-polarised, light settings): 26 s to 2.2 min each on 4 vCPUs (Intel Xeon).", "r²SCAN+U+rVV10 single point, 7 runs (spin-polarised): from 12 s (10 atoms, 16 k-points, light settings) to 25 s (20 atoms, 8 k-points, light settings) on 4 vCPUs (Intel Xeon), summing to 2.1 min.", "r²SCAN+U+rVV10 single point (20 atoms, 16 k-points, spin-polarised, light settings): 13 s on 16 vCPUs (Intel Xeon).", "r²SCAN+U+rVV10 relaxation (10 atoms, 3×3×3 k-mesh, spin-polarised, 5 steps): 32 s on 4 vCPUs (Intel Xeon).", "r²SCAN+U+rVV10 relaxation, 4 runs (spin-polarised): from 13 s (10 atoms, 3×3×3 k-mesh, 5 steps) to 35 s (10 atoms, 128 k-points, 2 steps) on 16 vCPUs (Intel Xeon), summing to 89 s.", "r²SCAN+U+rVV10 single point with band energies, 3 runs (10 atoms, 128 k-points, spin-polarised): from 6 s (bands at 11 k-points) to 18 s (bands at 35 k-points) on 16 vCPUs, summing to 40 s.", "Together these used 66 vCPU-minutes."]}}